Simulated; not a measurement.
{"formula": "Pd5Cu2Au5", "space_group": "C2/m", "property": "relaxed structure and formation energy", "method": {"name": "r²SCAN", "program": "dft", "known_error": "On alloys and other crystals with few anions or none in our tests, it missed measured formation enthalpies by 0.05 eV per atom and volumes by 1.5% on average. Its competing phases and elements may have used any of our builds. Put on one zero, their energies agreed within 0.13 meV per atom in nine of ten, but about one magnetic run in fifty ended in another state."}, "notes": ["A learned potential took the relaxation's first steps, and DFT finished it. No distortion of lower symmetry was looked for, except any that an order of spins or orbitals brings, so the crystal may be unstable against one.", "The values with spin–orbit coupling rest on a further run, with no atom moved. All the others leave it out.", "The hull is built from a list of measured and predicted phases of these elements, in the same method. Most of those were relaxed by a learned potential and then loosely by DFT, which in a few left the potential's cell as it was.", "In our tests the cohesive energies of 22 transition metals missed by 0.4 eV per atom on average, and a compound carries its elements' errors in proportion.", "The states at the Fermi level are averaged over about 0.1 eV.", "A label such as Pd1 counts that element's sites, in the structure's order.", "The formation energy is relative to fcc Pd (ferromagnetic in r²SCAN, unlike the real metal; the moments lower that metal by about 10 meV per Pd atom), fcc Cu and fcc Au."], "structure": {"cell": {"a": 11.872, "b": 3.936, "c": 8.882, "beta": 116.54}, "sites": [["Pd", "2a", 0, 0, 0], ["Pd", "4i", 0.165, 0, 0.501], ["Pd", "4i", 0.2541, 0, 0.2516], ["Cu", "4i", 0.0831, 0, 0.7469], ["Au", "2d", 0, 0.5, 0.5], ["Au", "4i", 0.3334, 0, 0.0014], ["Au", "4i", 0.4169, 0, 0.7474]], "relaxed_in": "r²SCAN", "before_relaxation": {"source": "a calculated one from the Alexandria database", "space_group": "C2/m", "cell": {"a": 12.051, "b": 3.98, "c": 8.995, "beta": 116.83}, "sites": [["Pd", "2a", 0, 0, 0], ["Pd", "4i", 0.1649, 0, 0.5006], ["Pd", "4i", 0.2539, 0, 0.2517], ["Cu", "4i", 0.0831, 0, 0.7466], ["Au", "2d", 0, 0.5, 0.5], ["Au", "4i", 0.3334, 0, 0.0016], ["Au", "4i", 0.4167, 0, 0.7476]]}}, "values": {"formation_energy_eV_per_atom": -0.103, "energy_above_hull_meV_per_atom": 25, "cohesive_energy_eV_per_atom": 3.89, "band_gap_eV": 0.0, "states_at_fermi_level_per_eV_per_atom": 0.41, "unenhanced_sommerfeld_coefficient_mJ_per_K2_per_mol_of_atoms": 0.97, "density_g_per_cm3": 14.7, "volume_Å3_per_atom": 15.47, "magnetic_order": "none", "formation_energy_with_spin_orbit_eV_per_atom": -0.113, "band_gap_with_spin_orbit_eV": 0.0, "states_at_fermi_level_with_spin_orbit_per_eV_per_atom": 0.43, "dimensions_of_bonding": 3, "is_polar": false, "nearest_neighbours_Å": {"Pd–Cu": 2.75, "Pd–Au": 2.76, "Au–Au": 2.78}, "neighbours": {"Pd1": "8 Au (4 at 2.79 and 4 at 2.81 Å), 2 Cu at 2.83 Å and 2 Pd at 2.84 Å [cuboctahedron]", "Pd2": "2 Cu at 2.76 and 2.78 Å, 5 Au (2 at 2.77, 2 at 2.79 and 1 at 2.81 Å) and 5 Pd (2 at 2.78, 2 at 2.83 and 1 at 2.85 Å) [cuboctahedron]", "Pd3": "2 Cu at 2.75 Å, 6 Au at 2.76 to 2.83 Å and 4 Pd (2 at 2.78, 1 at 2.84 and 1 at 2.85 Å) [cuboctahedron]", "Cu": "5 Pd at 2.75 to 2.83 Å and 7 Au at 2.78 to 2.82 Å [cuboctahedron]", "Au1": "6 Pd (2 at 2.76 and 4 at 2.77 Å), 4 Cu at 2.78 Å and 2 Au at 2.78 Å [cuboctahedron]", "Au2": "5 Pd (1 at 2.77, 2 at 2.79 and 2 at 2.81 Å), 4 Au (2 at 2.78, 1 at 2.80 and 1 at 2.84 Å) and 3 Cu (2 at 2.81 and 1 at 2.82 Å) [cuboctahedron]", "Au3": "3 Au (1 at 2.78, 1 at 2.80 and 1 at 2.84 Å), 7 Pd (2 at 2.79, 3 at 2.81 and 2 at 2.83 Å) and 2 Cu at 2.79 Å [cuboctahedron]"}, "shortest_distances_of_other_pairs_Å": {"Cu–Cu": 3.92}, "lowest_mixture_of_other_formulas": [{"formula": "Pd3Cu2Au3", "space_group": "Immm", "share_of_atoms": 0.667, "formation_energy_eV_per_atom": -0.138, "structure_is_from": "OQMD"}, {"formula": "PdAu", "space_group": "I4_1/amd", "share_of_atoms": 0.333, "formation_energy_eV_per_atom": -0.111, "structure_is_from": "our own calculations"}], "energy_above_that_mixture_meV_per_atom": 25}, "notes_on_the_results": {"notes": ["Another structure of this formula, one from Alexandria in space group C2/m too but with its atoms arranged differently, lies 8 meV per atom below the crystal. That structure has a formation energy of −0.112 eV per atom and 15.4 Å³ per atom, and is listed with 12 atoms in its primitive cell. On its own mesh of k-points, that structure's gap is zero in r²SCAN.", "No lower state came from starting with parallel spins."]}, "run_times": {"relaxation_and_ground_state": ["The learned potential PET-MAD, first guess at the structure, which DFT may not use (12 atoms): 14 s on 4 vCPUs (AMD EPYC).", "r²SCAN single point, 2 runs (12 atoms): 33 s (54 k-points, spin-polarised) and 37 s (200 k-points, light settings) on 4 vCPUs (Intel Xeon).", "r²SCAN single point, 3 runs (12 atoms): from 8 s (200 k-points, spin-polarised, light settings) to 19 s (525 k-points) on 16 vCPUs, summing to 43 s.", "r²SCAN relaxation, 2 runs (12 atoms): 10 s (240 k-points, 5 steps) and 36 s (525 k-points, 4 steps) on 16 vCPUs.", "r²SCAN single point with band energies (12 atoms, 240 k-points, bands at 314 k-points): 36 s on 16 vCPUs (Intel Xeon).", "r²SCAN single point with density of states (12 atoms, 108 k-points, 864-point k-mesh for the density of states): 28 s on 16 vCPUs (Intel Xeon).", "r²SCAN+SOC single point with density of states (12 atoms, 108 k-points, 864-point k-mesh for the density of states): 97 s on 16 vCPUs (Intel Xeon).", "Together these used 72 vCPU-minutes."]}}